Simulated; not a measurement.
{"formula": "NaBeSb", "space_group": "P6_3/mmc", "property": "core-level shift in X-ray photoemission", "of": {"line": "Sb 3d", "reference": "antimony, in space group 166"}, "method": {"name": "r²SCAN without spin–orbit coupling, with a core electron taken out of one atom in a supercell of 54 atoms, and the valence electrons relaxed (ΔSCF). Our own script subtracts the reference crystal's result", "program": "VASP 6.6.1, with our DFT code and pydefect 0.10.1 for a charged supercell's images", "known_error": "In our tests on 31 lines of mostly covalent crystals with a gap and no oxygen or halogen, it missed the measured shifts by 0.3 eV on average, usually too high, and by about 0.9 in diamond, AlN and ZnS, while in ionic oxides most shifts were about 1 eV too high."}, "notes": ["The hole leaves the supercell charged. The screening part includes a correction of +0.23 eV for its periodic images, with the electrons' permittivity of 6.7 to 9.4 that our DFT code gives in r²SCAN.", "Counted from the valence band's top, as the known error's measurements of such crystals are too, a shift tells as much of that top as of the atom's charge. Counted from the Fermi level, as most spectra are, the line would lie higher by up to that top's real distance from the conduction band. The top is r²SCAN's, whose error differs between kinds of state, so a small shift between two crystals with unlike tops may be the functional's.", "If the valence band's top is mainly of the p states of Sb, spin–orbit coupling would raise it, and the shift with it, by tenths of an eV.", "A positive shift is a higher binding energy than the reference's. The initial-state part is from the level's depth in the ground state, and the screening part is positive where the hole is screened less well than in the reference. Satellites, vibrations and surfaces are left out.", "The level's depth is from the crystal's own cell, and the screening part from two runs of the supercell with the same settings, with the hole and without. There the hole's atom is a species of its own, and the others may have softer PAW files.", "The reference was calculated at its measured structure.", "The remaining notes are on the crystal's structure and ground state.", "The gap in r²SCAN is typically 20 to 30% too narrow, by our tests.", "With spin–orbit coupling a gap in r²SCAN is usually too narrow, so it needn't be nearer the real one than the gap without."], "caution": "The crystal's structure or ground state is in some doubt; see the notes after the results.", "values": {"binding_energy_from_the_valence_band_top_eV": 527.18, "binding_energy_shift_eV": -1.02, "initial_state_part_eV": -1.72, "screening_part_eV": 0.69, "counted_from": "the valence band's top", "reference_counted_from": "the Fermi level"}, "structure": {"cell": {"a": 4.153, "c": 9.283}, "sites": [["Na", "2a", 0, 0, 0], ["Be", "2c", "1/3", "2/3", 0.25], ["Sb", "2d", "1/3", "2/3", 0.75]], "relaxed_in": "r²SCAN", "starting_structure": "a measured one from the Crystallography Open Database"}, "ground_state": {"method": "r²SCAN", "program": "our DFT code", "energy_above_hull_meV_per_atom": 3, "magnetic_order": "none"}, "notes_on_the_results": {"notes": ["The remaining notes are on the crystal's structure and ground state.", "Only estimates put some other structures of this formula higher, so one may still be lower. They rest partly on a stored DFT result in VASP's r²SCAN+D3, shifted by a fit to the scale of our DFT code's r²SCAN, and partly on a structure that a learned potential relaxed, and DFT didn't."]}, "run_times": {"this_property": ["Our DFT code, r²SCAN DFPT permittivity and Born charges with their ground state (6 atoms, 196 k-points, 605-point k-mesh for the density and further k-points of its own for the field's response): 60 s on 4 vCPUs (AMD EPYC).", "pydefect, image-charge correction: 2 s on 4 vCPUs (AMD EPYC).", "Its runs, timed or not, include those on its reference."]}}